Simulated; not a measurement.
{"formula": "MgPd5Al", "space_group": "P4/mmm", "property": "relaxed structure and formation energy", "method": {"name": "r²SCAN", "program": "dft", "known_error": "On alloys and other crystals with few anions or none in our tests, it missed measured formation enthalpies by 0.05 eV per atom and volumes by 1.5% on average. Its competing phases and elements may have used any of our builds. Put on one zero, their energies agreed within 0.13 meV per atom in nine of ten, but about one magnetic run in fifty ended in another state."}, "notes": ["A learned potential took the relaxation's first steps, and DFT finished it. No distortion of lower symmetry was looked for, except any that an order of spins or orbitals brings, so the crystal may be unstable against one.", "The hull is built from a list of measured and predicted phases of these elements, in the same method. Most of those were relaxed by a learned potential and then loosely by DFT, which in a few left the potential's cell as it was.", "In our tests the cohesive energies of 22 transition metals missed by 0.4 eV per atom on average, and a compound carries its elements' errors in proportion.", "The states at the Fermi level are averaged over about 0.1 eV.", "A label such as Pd1 counts that element's sites, in the structure's order.", "The formation energy is relative to hcp Mg, fcc Pd (ferromagnetic in r²SCAN, unlike the real metal; the moments lower that metal by about 10 meV per Pd atom) and fcc Al.", "Our list of phases has no other structure of this formula, so none was compared."], "values": {"formation_energy_eV_per_atom": -0.536, "energy_above_hull_meV_per_atom": 97, "cohesive_energy_eV_per_atom": 4.22, "band_gap_eV": 0.0, "states_at_fermi_level_per_eV_per_atom": 0.43, "unenhanced_sommerfeld_coefficient_mJ_per_K2_per_mol_of_atoms": 1.01, "density_g_per_cm3": 8.82, "volume_Å3_per_atom": 15.69, "magnetic_order": "none", "dimensions_of_bonding": 3, "is_polar": false, "nearest_neighbours_Å": {"Pd–Al": 2.49, "Mg–Pd": 2.78, "Pd–Pd": 2.78}, "neighbours": {"Mg": "12 Pd (8 at 2.78 and 4 at 2.86 Å) [cuboctahedron]", "Pd1": "8 Pd at 2.78 Å and 4 Mg at 2.86 Å [cuboctahedron]", "Pd2": "2 Al at 2.49 Å (109° apart), 2 Mg at 2.78 Å and 7 Pd (2 at 2.78, 4 at 2.86 and 1 at 2.89 Å)", "Al": "8 Pd at 2.49 Å [cube]"}, "lowest_mixture_of_other_formulas": [{"formula": "Mg2Pd5Al", "space_group": "Pbam", "share_of_atoms": 0.571, "formation_energy_eV_per_atom": -0.762, "structure_is_from": "Alexandria"}, {"formula": "Pd5Al", "space_group": "Pnma", "share_of_atoms": 0.429, "formation_energy_eV_per_atom": -0.463, "structure_is_from": "the Materials Project"}], "energy_above_that_mixture_meV_per_atom": 97}, "structure": {"cell": {"a": 4.05, "c": 6.696}, "sites": [["Mg", "1a", 0, 0, 0], ["Pd", "1c", 0.5, 0.5, 0], ["Pd", "4i", 0, 0.5, 0.2845], ["Al", "1d", 0.5, 0.5, 0.5]], "relaxed_in": "r²SCAN", "before_relaxation": {"source": "a calculated one from the Alexandria database", "space_group": "P4/mmm", "cell": {"a": 4.116, "c": 6.671}, "sites": [["Mg", "1a", 0, 0, 0], ["Pd", "1c", 0.5, 0.5, 0], ["Pd", "4i", 0, 0.5, 0.2844], ["Al", "1d", 0.5, 0.5, 0.5]]}}, "notes_on_the_results": {"notes": ["No lower state came from starting with parallel spins."]}, "run_times": {"relaxation_and_ground_state": ["The learned potential PET-MAD, first guess at the structure, which DFT may not use (7 atoms): 15 s on 4 vCPUs (AMD EPYC).", "r²SCAN single point, 5 runs (7 atoms): from 7 s (294 k-points, light settings) to 12 s (810 k-points) on 4 vCPUs (Intel Xeon), summing to 49 s.", "r²SCAN relaxation (7 atoms, 384 k-points, 5 steps): 15 s on 4 vCPUs (Intel Xeon).", "r²SCAN single point with band energies (7 atoms, 384 k-points, bands at 193 k-points): 6 s on 4 vCPUs (AMD EPYC).", "Together these used 5.7 vCPU-minutes."]}}